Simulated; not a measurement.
{"formula": "TlGaSb2O8", "space_group": "Cmmm", "property": "electric field gradients and quadrupole couplings", "method": {"name": "r²SCAN", "program": "dft", "known_error": "In our tests on 74 crystals, 83 quadrupole couplings of various elements lay typically 10% from the measured ones, and within 25% four times in five, though small ones can be far off."}, "notes": ["The gradients are for atoms at rest. Vzz is the tensor's principal value of largest size. A coupling is the size of eQVzz/h, for the isotope's tabulated quadrupole moment Q (Stone, IAEA, INDC(NDS)-0833, 2021). A site's number counts its element's sites in the structure's order.", "Spin–orbit coupling is left out, which can move the gradients at and beside Tl and Sb. In our tests it moved some heavy elements' by next to nothing, and Bi's in Bi₂Se₃ by over half.", "We haven't compared a gradient at Tl with measurement, so the known error doesn't cover it."], "caution": "Some of these results are doubtful; see the notes after them.", "values": {"sites": {"Tl": {"Vzz_1e21_V_per_m2": -17.3, "asymmetry": 0.51}, "Ga": {"Vzz_1e21_V_per_m2": 8.84, "asymmetry": 0.05, "isotope": "69Ga", "quadrupole_coupling_size_MHz": 36.5, "highest_NQR_line_MHz": 18.3}, "Sb": {"Vzz_1e21_V_per_m2": 10.8, "asymmetry": 0.65, "Vzz_axis": "along b", "isotope": "121Sb", "quadrupole_coupling_size_MHz": 142, "highest_NQR_line_MHz": 39.8}, "O1": {"Vzz_1e21_V_per_m2": -11.2, "asymmetry": 0.72, "isotope": "17O", "quadrupole_coupling_size_MHz": 6.95, "highest_NQR_line_MHz": 1.93}, "O2": {"Vzz_1e21_V_per_m2": -13.6, "asymmetry": 0.29, "isotope": "17O", "quadrupole_coupling_size_MHz": 8.43, "highest_NQR_line_MHz": 2.49}, "O3": {"Vzz_1e21_V_per_m2": -10.9, "asymmetry": 0.85, "isotope": "17O", "quadrupole_coupling_size_MHz": 6.73, "highest_NQR_line_MHz": 1.83}}}, "structure": {"cell": {"a": 6.543, "b": 6.957, "c": 6.303}, "sites": [["Tl", "2a", 0, 0, 0], ["Ga", "2d", 0, 0, 0.5], ["Sb", "4l", 0, 0.5, 0.2575], ["O", "4i", 0, 0.3247, 0], ["O", "4j", 0, 0.3082, 0.5], ["O", "8o", 0.2015, 0, 0.2739]], "relaxed_in": "r²SCAN", "starting_structure": "a calculated one from the Alexandria database"}, "ground_state": {"method": "r²SCAN", "program": "dft", "energy_above_hull_meV_per_atom": 50, "magnetic_order": "none"}, "notes_on_the_results": {"notes": ["By Löwdin's projections, Sb's p orbital along the axis of Vzz holds 0.56 electrons, and the two across it 0.58 each on average. These counts move charge from anions to cations, so they compare only between sites with like neighbours, and to about 0.03 electron. In our tests an imbalance of under 0.2 electron followed the gradient poorly.", "Where the asymmetry is near 1, Vzz's sign and axis say little.", "The remaining notes are on the crystal's structure and ground state.", "At its size, the gap in r²SCAN is typically 20 to 40% too narrow, by our tests, and can be under half the real one."]}, "run_times": {"this_property": ["r²SCAN single point with electric field gradients (12 atoms, 256 k-points): 19 s on 4 vCPUs (Intel Xeon).", "r²SCAN single point (12 atoms, 256 k-points): 25 s on 4 vCPUs (Intel Xeon).", "Together these used 2.9 vCPU-minutes."]}}